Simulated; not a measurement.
{"formula": "KAgSe", "space_group": "P4/nmm", "property": "Seebeck coefficient against doping and temperature", "of": {"carriers": "electrons"}, "method": {"name": "Boltzmann equation at a constant relaxation time, on HSE06's bands with spin–orbit coupling, as our own script fitted them to its levels and r²SCAN's", "program": "The DFT code and BoltzTraP2 26.3.1", "known_error": "In our tests on 16 doped crystals with gaps under 1 eV in r²SCAN, it missed 66 measured coefficients by 20 μV/K in the median, and nine in ten by under 70."}, "notes": ["BoltzTraP2 interpolated the bands from 163 k-points that symmetry leaves distinct, and misses further points near the edges by about 1 meV.", "Each mass is that of one parabolic band with as many electrons and the same conductivity or Seebeck coefficient.", "The values without an axis are for grains of all orientations side by side.", "While one sign of carrier conducts, the coefficient depends on how the relaxation time changes with energy, and not on its length. The second set of values has scattering in proportion to the density of states, which in doped crystals missed measurements by more, nearly always falling short, and sometimes had the wrong sign.", "The highest power factor is sought among the dopings of 10¹⁷ to 10²¹ per cm³ that give the coefficient the carriers' own sign, and leave the Fermi level within 0.5 eV of the gap.", "Doping only moves the Fermi level in the static crystal's bands, which is crude at 10²¹ per cm³. Phonon drag and polarons are left out, and whether the crystal can be so doped or so heated isn't calculated.", "The remaining notes are on the crystal's structure and ground state.", "A real form can lie above another if it is made at high pressure or temperature. DFT can also misrank two forms, as r²SCAN puts rutile above anatase, and hcp Co above bcc.", "r²SCAN+rVV10 puts Cu's and Ag's filled d levels too high, so such a compound's gap is typically 0.6 to 1.1 eV too narrow, and can close."], "caution": "Some of these results are doubtful; see the notes after them.", "values": {"net_doping_per_cm3": [1e+18, 1e+19, 1e+20, 1e+21], "seebeck_coefficient_microvolt_per_K": {"300 K": [-289, -118, -32, null], "600 K": [-381, -193, -63, null], "900 K": [-436, -245, -92, null]}, "seebeck_coefficient_with_scattering_by_density_of_states_microvolt_per_K": {"300 K": [-239, -80, -13, null], "600 K": [-326, -144, -29, null], "900 K": [-378, -189, -46, null]}, "seebeck_coefficient_by_axis_microvolt_per_K": {"a": {"300 K": [-288, -117, -31, null], "600 K": [-379, -192, -61, null], "900 K": [-434, -242, -90, null]}, "c": {"300 K": [-292, -121, -34, null], "600 K": [-385, -197, -66, null], "900 K": [-442, -250, -97, null]}}, "conductivity_over_relaxation_time_1e18_per_ohm_m_s": {"300 K": [0.13, 1.3, 10, null], "600 K": [0.12, 1.2, 10, null], "900 K": [0.12, 1.1, 9.8, null]}, "conductivity_over_relaxation_time_by_axis_1e18_per_ohm_m_s": {"a": {"300 K": [0.14, 1.3, 10, null], "600 K": [0.13, 1.2, 9.9, null], "900 K": [0.12, 1.2, 9.6, null]}, "c": {"300 K": [0.12, 1.2, 10, null], "600 K": [0.12, 1.2, 10, null], "900 K": [0.11, 1.1, 10, null]}}, "undoped_seebeck_coefficient_microvolt_per_K": {"900 K": -492}, "undoped_seebeck_coefficient_with_scattering_by_density_of_states_microvolt_per_K": {"900 K": -750}, "undoped_seebeck_coefficient_by_axis_microvolt_per_K": {"a": {"900 K": -368}, "c": {"900 K": -829}}, "undoped_conductivity_over_relaxation_time_1e18_per_ohm_m_s": {"900 K": 0.0015}, "undoped_conductivity_over_relaxation_time_by_axis_1e18_per_ohm_m_s": {"a": {"900 K": 0.0017}, "c": {"900 K": 0.0012}}, "undoped_carriers_of_each_sign_per_cm3": {"900 K": 1.1e+16}, "fermi_level_above_the_conduction_band_bottom_eV": {"300 K": [-0.02, 0.07, 0.33, null], "600 K": [-0.1, 0.04, 0.32, null], "900 K": [-0.2, 0.0, 0.31, null]}, "conductivity_mass_in_electron_masses": {"300 K": [0.21, 0.22, 0.27, null], "600 K": [0.23, 0.23, 0.28, null], "900 K": [0.24, 0.25, 0.29, null]}, "seebeck_mass_in_electron_masses": {"300 K": [0.2, 0.21, 0.23, null], "600 K": [0.21, 0.21, 0.23, null], "900 K": [0.21, 0.22, 0.24, null]}, "highest_power_factor_over_relaxation_time_1e10_W_per_m_K2_s": {"300 K": 1.8, "600 K": 5.0, "900 K": 8.9}, "doping_at_that_power_factor_per_cm3": {"300 K": 8e+18, "600 K": 2e+19, "900 K": 5e+19}, "seebeck_coefficient_at_that_power_factor_microvolt_per_K": {"300 K": -132, "600 K": -132, "900 K": -134}, "gap_of_these_bands_eV": 1.34}, "structure": {"origin_choice": 2, "cell": {"a": 4.463, "c": 7.643}, "sites": [["K", "2c", 0.25, 0.25, 0.34], ["Ag", "2a", 0.75, 0.25, 0], ["Se", "2c", 0.25, 0.25, 0.7808]], "relaxed_in": "r²SCAN+rVV10", "starting_structure": "a measured one from the Crystallography Open Database"}, "ground_state": {"method": "r²SCAN+rVV10", "program": "dft", "energy_above_hull_meV_per_atom": 8, "magnetic_order": "none"}, "notes_on_the_results": {"notes": ["The bands are r²SCAN's, corrected by a fit to HSE06's own levels at 46 k-points. Near the edges the fit misses a point that is left out of it by about 1 meV, on average.", "The bands have a gap of 1.34 eV, against a gap of 0.90 eV in r²SCAN with spin–orbit coupling.", "Within 0.3 eV of their bottom, the conduction bands have minima at Γ (one valley).", "The undoped values hang on the gap, and the coefficient above all on the assumption that electrons and holes have the same relaxation time. At 900 K they hold only for a perfect crystal, since a real one's defects can outnumber so few carriers. At 300 and 600 K the gap is too wide for the sums to give them.", "A null Seebeck coefficient at one doping is where the Fermi level would lie over 0.5 eV beyond the gap, which wasn't calculated.", "The remaining notes are on the crystal's structure and ground state.", "The crystal lies 8 meV per atom above another structure of this formula, one built by analogy with a form of KCuSe, in space group P6_3/mmc."]}, "run_times": {"this_property": ["r²SCAN single point, 2 runs (6 atoms): 6 s (75 k-points) and 10 s (294 k-points) on 4 vCPUs (AMD EPYC).", "r²SCAN single point with band energies, 4 runs (6 atoms, 150 k-points): from 8 s (bands at 4 k-points) to 16 s (bands at 97 k-points) on 4 vCPUs (AMD EPYC), summing to 41 s.", "r²SCAN+SOC single point with band energies, 3 runs (6 atoms, 128 k-points): from 8 s (bands at 40 k-points) to 22 s (bands at 61 k-points) on 16 vCPUs, summing to 46 s.", "r²SCAN+SOC single point with band energies, 3 runs (6 atoms, 128 k-points): from 10 s (bands at 3 k-points) to 26 s (bands at 10 k-points) on 4 vCPUs (Intel Xeon), summing to 56 s.", "Gaussian-process model of a hybrid's correction to the bands, 3 runs: 2 s each on 4 vCPUs (AMD EPYC), summing to 6 s.", "HSE06+SOC single point with band energies, 2 runs (6 atoms, 32 k-points, light settings): 47 s (bands at 16 k-points) and 50 s (bands at 20 k-points) on 16 vCPUs.", "BoltzTraP2, band interpolation and Boltzmann transport (6 atoms, 5 bands, 163 irreducible k-points): 7 s on 4 vCPUs (AMD EPYC).", "BoltzTraP2, band interpolation and search for valleys (6 atoms, 5 bands, 163 irreducible k-points): 4 s on 4 vCPUs (AMD EPYC).", "Together these used 47 vCPU-minutes."]}}